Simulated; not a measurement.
{"formula": "Ge0.933Pt0.067Te", "space_group": "R3m", "property": "random alloy", "of": {"alloy": "Ge1-xPtxTe", "x": 0.067}, "method": {"name": "r²SCAN+rVV10 on a special quasirandom cell of 60 atoms, at 0 K and without the entropy of mixing", "program": "Our DFT code, and icet 4.0 for the arrangement", "known_error": "We have no test on such alloys, and in our tests on eight alloys of two metals, the mixing energy missed the measured or fitted one by 17 meV per atom on average, and by 48 in Cu–Au."}, "notes": ["In our tests two codes' mixing energies differed by up to 1.3 meV per atom, which here would be 0.04 eV in the interaction parameter.", "The cell holds only 2 Pt atoms, so it is a rough stand-in for a random alloy.", "The distances are means over each shared site's 6 nearest atoms.", "The formation energy is relative to diamond Ge, fcc Pt and trigonal Te."], "structure": {"cell": {"a": 4.135, "c": 10.671}, "sites": [[{"Ge": 0.933, "Pt": 0.067}, "3a", 0, 0, 0], ["Te", "3a", 0, 0, 0.4726]], "relaxed_in": "r²SCAN+rVV10", "starting_structure": "one between the relaxed GeTe and PtTe, both begun in the structure of GeTe, which is a calculated one from the Materials Project"}, "values": {"mixing_energy_meV_per_atom": 26.2, "interaction_parameter_eV_per_shared_site": 0.843, "formation_energy_eV_per_atom": -0.029, "density_g_per_cm3": 6.57, "volume_Å3_per_atom": 26.34, "volume_above_vegards_law_percent": -1.4, "mean_nearest_neighbour_distances_Å": {"Ge–Te": 3.0, "Pt–Te": 2.83}}, "ground_state": {"method": "r²SCAN+rVV10", "program": "our DFT code", "energy_above_hull_meV_per_atom": 81}, "repeats": [{"of": "a random alloy's supercell", "report": ["VASP and our DFT code each calculated the alloy's cell and its end members' again in r²SCAN+rVV10, with the atoms held. The cell had fewer k-points than for its values, whose error the two codes share.", "VASP's mixing energy is 0.3 meV per atom lower, and its forces on the cell differ by up to 0.02 eV/Å."], "run_times": {"this_calculation": ["Our DFT code, r²SCAN+rVV10 single point (60 atoms, 36 k-points): 97 s on 16 vCPUs (AMD EPYC).", "Our DFT code, r²SCAN+rVV10 single point (2 atoms, 17×17×17 k-mesh): 15 s on 4 vCPUs (Intel Xeon).", "Our DFT code, r²SCAN+rVV10 single point (2 atoms, 9×9×9 k-mesh): 7 s on 4 vCPUs (AMD EPYC)."]}}], "notes_on_the_results": {"notes": ["The cell has no gap in r²SCAN+rVV10, so HSE06 wasn't run.", "Among measured and predicted phases the hull is of GeTe (R-3m), PtGeTe (Pbca) and Te, and lies 55 meV per atom below the end members in this structure, from which the mixing energy is taken.", "The mixing energy takes the end members on their usual meshes, and would be 25.1 meV per atom with them on the cell's own k-points. In our tests on small cells of metals, the k-points left errors of up to 4 meV per atom in the mixing energy.", "Neither end member was found to have moments, and the cell was calculated without spin. Another cell, which was started with parallel spins on Pt, gave a mixing energy of 26.2 meV per atom, at x = 0.0667.", "The structure is the supercell's average, in GeTe's symmetry, and the atoms lie up to 0.36 Å from its sites. A learned potential took the relaxation's first steps, and DFT finished it."]}, "run_times": {"this_property": ["Our DFT code, r²SCAN+rVV10 single point, 3 runs (2 atoms): from 4 s (196 k-points, spin-polarised) to 39 s (1,920 k-points) on 4 vCPUs, summing to 48 s.", "Our DFT code, r²SCAN+rVV10 relaxation, 2 runs (2 atoms): 7 s (7×7×7 k-mesh, 8 steps) and 7 s (9×9×9 k-mesh, 6 steps) on 4 vCPUs (Intel Xeon 6975P-C).", "Our DFT code, r²SCAN+rVV10 single point with band energies, 3 runs (2 atoms, 432 k-points): from 7 s (bands at 11 k-points) to 11 s (bands at 249 k-points) on 4 vCPUs, summing to 26 s.", "Our DFT code, r²SCAN+rVV10+SOC single point with band energies (2 atoms, 6×6×6 k-mesh, bands at 10 k-points): 8 s on 4 vCPUs (Intel Xeon Platinum 8259CL).", "The learned potential PET-MAD, first guess at the structure, which DFT may not use (2 atoms): 9 s on 4 vCPUs (AMD EPYC).", "Our DFT code, r²SCAN+rVV10 single point, 6 runs (2 atoms): from 5 s (6×6×6 k-mesh, spin-polarised) to 26 s (1,920 k-points) on 4 vCPUs (Intel Xeon), summing to 59 s.", "Our DFT code, r²SCAN+rVV10 single point, 2 runs (60 atoms, 64 k-points): 2.0 to 4.5 min each on 16 vCPUs.", "Our DFT code, r²SCAN+rVV10 relaxation, 4 runs (2 atoms): from 9 s (1,024 k-points, 3 steps) to 17 s (13×13×13 k-mesh, 4 steps) on 4 vCPUs (Intel Xeon), summing to 52 s.", "Our DFT code, r²SCAN+rVV10 relaxation, 4 runs: from 7 s (2 atoms, 17×17×17 k-mesh, 4 steps) to 13 min (60 atoms, 36 k-points, spin-polarised, 4 steps) on 16 vCPUs, summing to 25 min.", "Our DFT code, r²SCAN+rVV10 single point with band energies (2 atoms, 1,024 k-points, bands at 505 k-points): 10 s on 4 vCPUs (Intel Xeon).", "The learned potential PET-OMat, relaxations of the shaken end members, with the choice of their supercell (60 atoms): 16 s on 4 vCPUs (Intel Xeon).", "icet and the learned potential PET-OMat, search for a special quasirandom structure, and its relaxation to start DFT from (60 atoms): 23 s on 4 vCPUs (Intel Xeon).", "Our DFT code, r²SCAN+rVV10 relaxation, unconverged, 2 runs (60 atoms, 36 k-points, 6 steps): 10 min and 12 min (spin-polarised) on 16 vCPUs.", "Together these used 15 vCPU-hours.", "Of these, the runs added for a random alloy's supercell (methods run: r²SCAN+rVV10, a learned potential) used 15 vCPU-hours.", "A calculation may also rest on runs that weren't added for it.", "Its runs, timed or not, include those on its pure end members."]}}